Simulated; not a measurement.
{"formula": "BiSbTe3", "space_group": "P2/m", "property": "point defect", "of": {"defect": "La on Bi's site"}, "method": {"name": "HSE06 supercell at one k-point, with the atoms relaxed from where r²SCAN+rVV10 left them after a search in PBEsol, and corrected for its size, with r²SCAN+rVV10's changes of energy in a larger supercell of 100 atoms", "program": "VASP 6.6.1, with our DFT code for the band gap and the permittivities, and pydefect 0.10.1 for the correction", "known_error": "This sort of defect wasn't checked systematically, but donors' levels deeper than 0.1 eV were 0.3 eV from measured ones on average, and anion vacancies' 0.5 eV; those tests had no larger supercell and no relaxation in the hybrid. This method failed a later check on impurities in Ge, which was that check's only host with a gap under 1 eV. It missed 9 of 19 measured levels, and we allowed at most a fifth. With each missed one put at a band edge, it was off by 31% of the gap on average, and a guess of mid-gap by 24%. That leaves out 11 more, which it hadn't settled or hadn't been run for."}, "notes": ["Where La has a partly filled d or f shell, its levels are less sure, since its starting structures and spins come from semilocal functionals, and a hybrid too can misplace such a shell.", "An electron that might trap itself beside it wasn't sought. Only the nearest neighbours are listed, so longer bonds may be left out.", "The remaining notes are on the crystal's structure and ground state.", "The ground state's two gaps alone don't show whether spin–orbit coupling has inverted the bands.", "Without spin–orbit coupling, the gap in r²SCAN+rVV10 of a compound of Pb, Bi or Po can be far wider than the real one, as it is in PbTe and Bi₂Te₃.", "With spin–orbit coupling a gap in r²SCAN+rVV10 is usually too narrow, unless the bands are inverted, so it needn't be nearer the real one than the gap without."], "caution": "Some of these results are doubtful; see the notes after them.", "structure": {"cell": {"a": 7.521, "b": 4.338, "c": 10.715, "beta": 103.49}, "sites": [["Bi", "2m", 0.3964, 0, 0.1946], ["Sb", "2n", 0.1015, 0.5, 0.8087], ["Te", "1a", 0, 0, 0], ["Te", "1e", 0.5, 0.5, 0], ["Te", "2m", 0.207, 0, 0.6467], ["Te", "2n", 0.2762, 0.5, 0.3593]], "relaxed_in": "r²SCAN+rVV10", "starting_structure": "an ordered model of a disordered alloy, made by putting other elements into a structure from the Materials Project or the Crystallography Open Database and relaxing it with the learned potential PET-OMat"}, "values": {"host_band_gap_eV": 0.64, "stable_charges": [0], "transition_levels": []}, "ground_state": {"method": "r²SCAN+rVV10", "program": "our DFT code", "energy_above_hull_meV_per_atom": 0, "magnetic_order": "none"}, "notes_on_the_results": {"notes": ["Charges from +2 to −2 were calculated, in a supercell of 50 atoms whose images lie 11.5 Å apart. There, at one mean-value k-point, away from Γ, VASP relaxed 33 defect structures with PBEsol, and then, with r²SCAN+rVV10, the best at each charge that the defect held. A relaxation stops, often at its first step in the second functional, once it is predicted to gain under 4 meV more in the first or 8 meV in the second, and that gain is counted. One that runs out of steps may have up to 50 meV left. The size correction (after Kumagai and Oba) uses a static permittivity of 23 to 154 by axis, from our DFT code's perturbation theory with r²SCAN. That functional gives this crystal a direct gap of only 0.49 eV, so the permittivity is a rough one, from a coarse k-mesh that avoids the points of high symmetry.", "VASP then relaxed the perfect cell and two of the defect's structures in HSE06, on the same lattice but without dispersion forces. The perfect cell's atoms moved by up to 0.06 Å, which gained 0.09 eV, and the defect's structures were given the same moves beforehand. The valence-band top is the perfect cell's highest level, moved by r²SCAN's step from its k-point to the true top. The gap of 0.64 eV is HSE06's by our DFT code on r²SCAN's structure, plus the 0.01 eV by which relaxing widened it at the cell's k-point. These values leave out spin–orbit coupling, which narrows the ground state's gap by 0.37 eV.", "With r²SCAN+rVV10, VASP also relaxed the states that are stable or nearly so in a larger supercell, of 100 atoms whose images lie 15.1 Å apart, and corrected them likewise. That changed their energies by +0.06 eV at 0. HSE06 wasn't run in that cell, and its energies at those charges are given the same changes.", "The defect is neutral at every Fermi level, with no level found in the gap. No positive state was found to be stable in the gap (though the crossing (+2/0) lies only 0.49 eV inside the valence band). No negative state was found to be stable in the gap.", "Counting from the valence-band top, the study from r²SCAN+rVV10's energies, in HSE06's gap of 0.63 eV on r²SCAN's structure, has no level in the gap.", "At a charge of 0, it has 6 Te at 3.20 Å, where Bi had 6 Te at 3.05 to 3.21 Å.", "The defect's own relaxation in HSE06 gained 0.05 eV at +2 and 0.01 eV at 0.", "The functionals r²SCAN+rVV10, HSE06 and DD-RSH-CAM agree that this defect stays neutral, with no donor or acceptor level. These results aren't independent: each hybrid starts from r²SCAN+rVV10's structures and spins and tries no other charge, and r²SCAN+rVV10 takes HSE06's band edges."]}, "run_times": {"this_property": ["Our DFT code, r²SCAN single point, 2 runs (10 atoms): 9 s (30 k-points) and 19 s (120 k-points) on 4 vCPUs (AMD EPYC).", "Our DFT code, r²SCAN single point with band energies (10 atoms, 72 k-points, bands at 124 k-points): 15 s on 16 vCPUs (AMD EPYC).", "Our DFT code, r²SCAN single point with band energies, 3 runs (10 atoms): from 14 s (70 k-points, bands at 4 k-points) to 20 s (72 k-points, bands at 33 k-points) on 4 vCPUs (AMD EPYC), summing to 49 s.", "Our DFT code, HSE06 single point with band energies (10 atoms, 50 k-points, bands at 7 k-points): 4.8 min on 16 vCPUs (AMD EPYC).", "Our DFT code, r²SCAN DFPT permittivity and Born charges with their ground state (10 atoms, 30 k-points): 2.0 min on 16 vCPUs (AMD EPYC).", "Our DFT code, r²SCAN DFPT Γ-point phonons with their ground state (10 atoms, 30 k-points): 6.3 min on 16 vCPUs (AMD EPYC).", "pydefect, finite-size charge corrections, 32 runs: 2 to 5 s each on 4 vCPUs (AMD EPYC), summing to 94 s.", "Its runs, timed or not, include those on the perfect crystal, and the semilocal search for the defect's structures."]}}